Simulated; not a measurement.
{"reaction": "[Cd(H₂O)₇]²⁺ + C₃H₃N₂⁻ ⇌ [Cd(C₃H₄N₂)(OH)(H₂O)₄]⁺ + 2 H₂O", "what": "Binding of C₃H₃N₂⁻, to give Cd(II) with 1 × imidazole, at a net charge of +1", "ligand": {"name": "imidazole", "as_a_neutral_molecule": "C₃H₄N₂", "SMILES_without_its_movable_protons,_and_with_its_donors_numbered": "c1c[n-:1]c[n:2]1"}, "about": "An equilibrium in water at 25 °C and infinite dilution, of the sort that decides what wet etches, cleans and polishes dissolve and keep in solution. A complex here has one central atom, and is given in its lowest form found, with whatever number of bound waters that has. Ions and ligands are crossed to fill series, so many of these species would really precipitate, polymerise or react further, or form too slowly to be seen, and none of that is considered.", "series": ["Binding of C₃H₃N₂⁻, to give M(II) with 1 × imidazole, at a net charge of +1", "Binding of L, with a charge of −1, to give Cd(II) with 1 × L, at a net charge of +1", "Binding of C₃H₃N₂⁻, to give Cd(II) with n × imidazole, at a net charge of +2 − n"], "method": {"solvent": "There are two models of the water, both inside a continuum. The fuller one gives each solute 12 explicit outer waters, beyond any that are bound to its centre. The other has no outer waters. The continuum has no hydrogen bonds, and hydrates small or highly charged ions too weakly, so without outer waters a reaction that neutralises charge is often too favourable by many powers of ten.", "structures": "The learned potential OrbMol-v2, with a cheap continuum and corrections from DFT, searched the number of bound waters, the donors, the protons' places, the shape and the conformation. The lowest forms were then relaxed in B3LYP-D4 by PySCF, in C-PCM water with SMD's radii, with def2-SVP on H to F, def2-TZVP on heavier atoms (less the main groups' f functions), and diffuse functions on N, chalcogens and halogens. They were ranked by their free energy in ωB97M-V, the main method, less 8 kJ/mol for each bound water, which is our estimate of its gain from outer waters. The lowest was given outer waters, as were any close second and any likely form with one or two more bound waters, which may last only among outer ones. The lowest of those was then taken, by that method and the potential's vibrations, or by DFT's own where those were in doubt. It's used in every method. The model with no outer waters uses the form from which that cluster was begun, which needn't be its own lowest. Except under its clusters, a species is described below as it is with no outer waters.", "outer_waters": "The learned potential searched about 250 arrangements of the outer waters on that form, and B3LYP-D4 relaxed the whole of the likeliest cluster in which the solute keeps its protons and ligands. Its vibrations are from one-sided differences of DFT's forces, less the potential's estimate of their anharmonic error. A solute X has the chemical potential of X(H₂O)₁₂, less that of (H₂O)₁₂ at a twelfth of the liquid's concentration. One minimum so stands for the liquid's many arrangements. Bound waters may come off as it relaxes, which leaves more than 12 outer ones, and those further ones are subtracted at water's own chemical potential. The solute's conformation isn't searched again among the waters, so it may keep an inner hydrogen bond that they would really open. A free ligand, or an ion with only water's ligands, usually has the mean of two or three independent searches. Any CCSD(T) value with outer waters is ωB97M-V's, plus what CCSD(T) changes in the reaction without them, in which each proton is for this counted as H₃O⁺ less H₂O. There is none if a species has another form among the waters.", "free_energies": "All methods share the terms for nuclear motion: a rigid rotor with B3LYP-D4's unscaled harmonic vibrations, from differences of its forces, with Grimme's free-rotor entropy for modes under about 100 cm⁻¹. Small imaginary wavenumbers, which waters' nearly free turns often give, count as real. The terms include the spin's multiplicity and the symmetry number, which for a complex and its clusters is that of its donors on the nearest ideal polyhedron, halved if it's chiral and its ligand isn't. A linear complex has the whole molecule's, if that is larger. Other forms, conformers and orbital degeneracy aren't counted. Solutes are at 1 mol/L, and water is the pure liquid.", "energies": "Final energies are single points by PySCF, in the def2-TZVPD basis with density fitting, in SMD's continuum of water at 25 °C, with SMD18's radii for Br and I and at least 2 Å for each metal. Elements past Kr have def2's scalar-relativistic core potentials, and there is no other relativity, no spin–orbit coupling and no counterpoise correction. The second continuum is C-PCM, with 1.2 times the van der Waals radii (1.32 Å for H, and at least 2.4 Å for metals) and no surface tensions. The values in a vacuum are on the same structures. There most ions with two or more negative charges don't bind their last electrons, which only the basis holds in. CCSD(T) is a composite estimate of its basis limit in a vacuum, with ωB97M-V's solvation energy added: Hartree–Fock in quadruple zeta, MP2's correlation extrapolated from triple and quadruple zeta (both by PySCF), and Psi4's DLPNO-CCSD(T) less its local MP2 in triple zeta, with its normal cut-offs, but for a tight one on pairs and looser ones on triples. The bases are jun-cc-pV(n+d)Z for H, B to F and Al to Cl, cc-pwCVnZ for the d block, and aug-cc-pwCVnZ less its highest diffuse shell for the heavier p block, with core potentials from Cu on. The d block's outer cores and the heavier p block's d shells are correlated, and other cores are frozen. On 14 small reactions of ours, the local approximation was 0.014 eV (0.6% of their mean size) from canonical CCSD(T) on average, and at most 0.04 eV (3%), and bound every complex a little too weakly.", "water": "With outer waters, a water molecule's chemical potential is the step from (H₂O)₁₂ to (H₂O)₁₃, by the means of about 16 searches of each. Without them, it's that of one molecule in the continuum, at 55.34 mol/L.", "properties": "Charges, spins and Wiberg's bond orders are of ωB97M-V's orbitals in SMD, in intrinsic atomic orbitals that are built on the free atoms' Hartree–Fock orbitals. The frontier levels are that calculation's too, where the lowest empty one is often a diffuse state, and the dipole is about the centre of mass.", "tests": "Of 464 species that were searched again with twice the starts, 13 came out over 14 kJ/mol lower with outer waters, which is 2.5 powers of ten in a constant, and 13 as much higher. The largest fall was 25 kJ/mol. Of 925 searches of outer waters on ions that had several, 1 ended over 25 kJ/mol above their middle one, or the lower of two. Such a stray is left out, but wouldn't be noticed in a complex with a ligand, which nearly always has only one. In 189 reactions with no outer waters, ωB97M-V/def2-QZVPPD was 2.9 kJ/mol from the main method on average (4.2% of their free energies' mean size). In 189 reactions with no outer waters, ωB97M-V by Psi4 was 0.9 kJ/mol from the main method on average (1.3% of their free energies' mean size).", "runs": "The runs below include those on rival forms, whose warnings needn't apply to the forms that are used."}, "results": [{"model": "with 12 outer waters", "equation": "[Cd(H₂O)₇]²⁺ + C₃H₃N₂⁻ ⇌ [Cd(C₃H₄N₂)(OH)(H₂O)₄]⁺ + 2 H₂O", "known_error": "Against 553 binding constants that were measured, or follow from measured constants, ωB97M-V's values with 12 outer waters were 2.5 powers of ten off on average (50% of their mean size), with a mean error of +1.8. The other methods' average misses were: PBE0-D3(BJ) 3.3, r²SCAN-D4 2.9, CCSD(T) 2.5 (on 131). Between like-charged cases that differ only in the ion or the ligand, the 2741 changes were off by 67% of their measured mean size, and 92% of the 1754 of a power of ten or more had the right sign. Within one oxidation state, the 2708 changes were off by 67% of their measured mean size, and 92% of the 1736 of a power of ten or more had the right sign. The check of ωB97M-V, whose marks were 2 powers of ten, 50% and 85%, was missed. For the 270 with a ligand that we class, like this one, as binding by one donor, the mean error was +0.3, with a standard deviation of 1.9. For the 137 with this case's charges, the mean error was +1.3, with a standard deviation of 2.0. For the 25 with this ion, the mean error was +1.1, with a standard deviation of 2.6. For the 24 with this ligand, the mean error was +1.0, with a standard deviation of 1.2.", "scatter": "Independent searches of one solute's outer waters scatter by about 6 kJ/mol, which here is a standard deviation of about 1.4 in the value.", "log₁₀ K of binding": {"ωB97M-V": 10.8, "PBE0-D3(BJ)": 13.6, "r²SCAN-D4": 12.1, "CCSD(T)": 11.9}, "agreement": "The 4 methods agree in sign, and span 2.8, or 26% of ωB97M-V's value. They share the structures and the model of the water, whose errors aren't in that spread."}, {"model": "with no outer waters", "equation": "[Cd(H₂O)₇]²⁺ + C₃H₃N₂⁻ ⇌ [Cd(C₃H₄N₂)(OH)(H₂O)₄]⁺ + 2 H₂O", "known_error": "Against 553 binding constants that were measured, or follow from measured constants, ωB97M-V's values with no outer waters were 9.3 powers of ten off on average (185% of their mean size), with a mean error of +9.3. The other methods' average misses were: PBE0-D3(BJ) 10.0, r²SCAN-D4 10.1, LC-ωPBE-D3(BJ) 10.4, CCSD(T) 9.1 (on 188). Between like-charged cases that differ only in the ion or the ligand, the 2741 changes were off by 121% of their measured mean size, and 93% of the 1754 of a power of ten or more had the right sign. Within one oxidation state, the 2708 changes were off by 120% of their measured mean size, and 93% of the 1736 of a power of ten or more had the right sign. The check of ωB97M-V, whose marks were 2 powers of ten, 50% and 85%, was missed. For the 270 with a ligand that we class, like this one, as binding by one donor, the mean error was +6.9, with a standard deviation of 5.1. For the 137 with this case's charges, the mean error was +7.7, with a standard deviation of 4.2. For the 25 with this ion, the mean error was +6.9, with a standard deviation of 4.5. For the 24 with this ligand, the mean error was +1.2, with a standard deviation of 1.1.", "log₁₀ K of binding": {"ωB97M-V": 11.5, "PBE0-D3(BJ)": 13.5, "r²SCAN-D4": 11.8, "LC-ωPBE-D3(BJ)": 14.8, "CCSD(T)": 12.6}, "agreement": "The 5 methods agree in sign, and span 3.3, or 29% of ωB97M-V's value. They share the structures and the model of the water, whose errors aren't in that spread.", "in_another_continuum": {"ωB97M-V in C-PCM": 14.7}}], "free_energy's_parts_kJ_per_mol": {"ωB97M-V energy in a vacuum": -833.4, "ωB97M-V SMD solvation": 777.0, "B3LYP-D4 nuclear motion, with spin and symmetry": -9.5, "total with no outer waters": -65.9, "ωB97M-V change to the model with outer waters": 4.4, "total with 12 outer waters": -61.5}, "species": [{"species": "[Cd(H₂O)₇]²⁺", "spin": "singlet", "coordination_number": 7, "shape": "capped trigonal prismatic", "bonds_to_the_centre": [{"donor": "H₂O", "B3LYP-D4_lengths_Å": [2.363, 2.377, 2.39, 2.394, 2.402, 2.414, 2.434], "ωB97M-V_bond_orders": [0.1, 0.1, 0.09, 0.09, 0.09, 0.09, 0.08]}], "ωB97M-V_charges_e": {"Cd": 1.61, "H₂O, on average": 0.06}, "most_positive_proton": {"on": "O", "ωB97M-V_charge_e": 0.429, "B3LYP-D4_bond_length_Å": 0.971}, "ωB97M-V_levels_eV": {"highest filled": -11.826, "lowest empty": 0.205}, "ωB97M-V_dipole_D": 5.0, "ωB97M-V_SMD_solvation_energy_kJ_per_mol": -905.4, "CCSD_T1_diagnostic": 0.0099, "B3LYP-D4_zero_point_energy_kJ_per_mol": 440.9, "B3LYP-D4_symmetric_stretch_of_the_bonds_to_the_centre_cm⁻¹": 290, "symmetry_number": 2, "searched": {"relaxations by the learned potential": 264, "constitutions ranked by DFT": 12, "forms that DFT began to relax": 7}, "other_forms": [{"form": "[Cd(H₂O)₆]²⁺", "spin": "singlet", "shape": "octahedral", "donors": {"H₂O": 6}, "free_energy_above_it_with_no_outer_waters_kJ_per_mol": {"ωB97M-V": -4.4, "PBE0-D3(BJ)": -9.8, "r²SCAN-D4": -1.4, "LC-ωPBE-D3(BJ)": -11.4}}, {"form": "[Cd(H₂O)₅]²⁺", "spin": "singlet", "shape": "trigonal bipyramidal", "donors": {"H₂O": 5}, "free_energy_above_it_with_no_outer_waters_kJ_per_mol": {"ωB97M-V": 10.3, "PBE0-D3(BJ)": 2.7, "r²SCAN-D4": 17.3, "LC-ωPBE-D3(BJ)": -0.6}}], "forms_compared_with_outer_waters": {"about": "Each is from its own search, and as DFT left it. Their free energies are by ωB97M-V and the learned potential's vibrations, and are unsure by about 10 kJ/mol. ", "forms": [{"form": "[Cd(H₂O)₇]²⁺", "spin": "singlet", "shape": "capped trigonal prismatic", "donors": {"H₂O": 7}, "free_energy_kJ_per_mol": 0}, {"form": "[Cd(H₂O)₆]²⁺", "spin": "singlet", "shape": "octahedral", "donors": {"H₂O": 6}, "free_energy_kJ_per_mol": 0}]}, "its_clusters_with_outer_waters": [{"hydrogen_bonds_given_to_the_outer_waters": 13, "hydrogen_bonds_taken_from_them": 3, "ωB97M-V_charge_on_them_e": 0.59, "B3LYP-D4_bonds_to_the_centre_Å": {"H₂O": [2.393, 2.398, 2.408, 2.408, 2.417, 2.456, 2.457]}, "ωB97M-V_chemical_potential_less_that_with_no_outer_waters_kJ_per_mol": -9.7}, {"hydrogen_bonds_given_to_the_outer_waters": 14, "hydrogen_bonds_taken_from_them": 4, "ωB97M-V_charge_on_them_e": 0.58, "B3LYP-D4_bonds_to_the_centre_Å": {"H₂O": [2.386, 2.4, 2.403, 2.42, 2.434, 2.437, 2.493]}, "ωB97M-V_chemical_potential_less_that_with_no_outer_waters_kJ_per_mol": -15.1}]}, {"species": "C₃H₃N₂⁻", "spin": "singlet", "ωB97M-V_most_negative_donor's_charge_e": -0.58, "ωB97M-V_levels_eV": {"highest filled": -7.769, "lowest empty": 1.489}, "ωB97M-V_dipole_D": 1.73, "ωB97M-V_SMD_solvation_energy_kJ_per_mol": -265.9, "CCSD_T1_diagnostic": 0.0125, "B3LYP-D4_zero_point_energy_kJ_per_mol": 152.1, "symmetry_number": 2, "searched": {"relaxations by the learned potential": 132, "constitutions ranked by DFT": 1, "forms that DFT began to relax": 1}, "its_clusters_with_outer_waters": [{"hydrogen_bonds_given_to_the_outer_waters": 0, "hydrogen_bonds_taken_from_them": 4, "ωB97M-V_charge_on_them_e": -0.36, "ωB97M-V_chemical_potential_less_that_with_no_outer_waters_kJ_per_mol": 6.2}, {"hydrogen_bonds_given_to_the_outer_waters": 0, "hydrogen_bonds_taken_from_them": 4, "ωB97M-V_charge_on_them_e": -0.37, "ωB97M-V_chemical_potential_less_that_with_no_outer_waters_kJ_per_mol": -1.5}, {"hydrogen_bonds_given_to_the_outer_waters": 0, "hydrogen_bonds_taken_from_them": 4, "ωB97M-V_charge_on_them_e": -0.36, "ωB97M-V_chemical_potential_less_that_with_no_outer_waters_kJ_per_mol": -8.1}]}, {"species": "[Cd(C₃H₄N₂)(OH)(H₂O)₄]⁺", "spin": "singlet", "coordination_number": 6, "shape": "octahedral", "opposite_each_other": ["H₂O and H₂O", "H₂O and H₂O", "OH and ring N of C₃H₄N₂"], "bonds_to_the_centre": [{"donor": "ring N of C₃H₄N₂", "B3LYP-D4_lengths_Å": [2.228], "ωB97M-V_bond_orders": [0.19]}, {"donor": "OH", "B3LYP-D4_lengths_Å": [2.137], "ωB97M-V_bond_orders": [0.26]}, {"donor": "H₂O", "B3LYP-D4_lengths_Å": [2.478, 2.479, 2.479, 2.491], "ωB97M-V_bond_orders": [0.06, 0.06, 0.07, 0.06]}], "ωB97M-V_charges_e": {"Cd": 1.54, "C₃H₄N₂": 0.13, "OH": -0.82, "H₂O, on average": 0.04}, "the_ligands'_movable_protons_are_on": {"ring N": 1}, "most_positive_proton": {"on": "O", "ωB97M-V_charge_e": 0.425, "B3LYP-D4_bond_length_Å": 0.97}, "ωB97M-V_levels_eV": {"highest filled": -9.31, "lowest empty": 0.491}, "ωB97M-V_dipole_D": 10.22, "ωB97M-V_SMD_solvation_energy_kJ_per_mol": -332.7, "CCSD_T1_diagnostic": 0.0122, "B3LYP-D4_zero_point_energy_kJ_per_mol": 469.8, "symmetry_number": 4, "searched": {"relaxations by the learned potential": 528, "constitutions ranked by DFT": 40, "forms that DFT began to relax": 18}, "other_forms": [{"form": "[Cd(C₃H₄N₂)(OH)(H₂O)₃]⁺", "spin": "singlet", "shape": "trigonal bipyramidal", "donors": {"ring N of C₃H₄N₂": 1, "H₂O": 3, "OH": 1}, "the_ligands'_movable_protons_are_on": {"ring N": 1}, "free_energy_above_it_with_no_outer_waters_kJ_per_mol": {"ωB97M-V": -3.8, "PBE0-D3(BJ)": -6.7, "r²SCAN-D4": -0.7, "LC-ωPBE-D3(BJ)": -7.9}}, {"form": "[Cd(C₃H₄N₂)(OH)(H₂O)₂]⁺", "spin": "singlet", "shape": "tetrahedral", "donors": {"ring N of C₃H₄N₂": 1, "H₂O": 2, "OH": 1}, "the_ligands'_movable_protons_are_on": {"ring N": 1}, "free_energy_above_it_with_no_outer_waters_kJ_per_mol": {"ωB97M-V": 0.9, "PBE0-D3(BJ)": -5.6, "r²SCAN-D4": 6.6, "LC-ωPBE-D3(BJ)": -8.1}}], "B3LYP-D4_harmonic_wavenumbers_cm⁻¹": "97i 31 39 45 51 62 64 70 76 81 91 94 115 122 127 133 155 162 179 200 204 230 327 336 338 357 399 403 412 414 423 618 657 673 688 766 858 893 932 958 1075 1102 1140 1200 1283 1377 1456 1535 1574 1574 1576 1576 1578 3269 3280 3290 3595 3756 3759 3759 3760 3807 3834 3837 3837 3839", "B3LYP-D4_atoms_Å": "Cd 0.000 0.000 0.000; C 3.941 1.447 1.356; C 2.635 1.079 1.557; N 2.084 0.707 0.346; C 3.034 0.845 -0.570; N 4.168 1.290 0.007; H 4.713 1.798 2.036; H 2.060 1.058 2.480; H 2.937 0.637 -1.634; O -2.033 -0.614 -0.235; O 0.928 -1.769 -1.468; O 0.305 -1.423 2.006; O -0.731 1.828 1.506; O -0.021 1.512 -1.979; H 1.203 -1.790 2.036; H 0.210 -2.324 -1.815; H -0.262 1.792 2.355; H -2.103 -1.098 -1.071; H 0.423 2.349 -1.769; H 1.337 -1.377 -2.256; H 5.043 1.477 -0.480; H -0.929 1.766 -2.210; H -1.668 1.722 1.736; H -0.277 -2.198 1.961", "forms_compared_with_outer_waters": {"about": "Each is from its own search, and as DFT left it. Their free energies are by ωB97M-V and the learned potential's vibrations, and are unsure by about 10 kJ/mol. ", "forms": [{"form": "[Cd(C₃H₄N₂)(OH)(H₂O)₄]⁺", "spin": "singlet", "shape": "octahedral", "donors": {"ring N of C₃H₄N₂": 1, "OH": 1, "H₂O": 4}, "the_ligands'_movable_protons_are_on": {"ring N": 1}, "free_energy_kJ_per_mol": 0}, {"form": "[Cd(C₃H₄N₂)(OH)(H₂O)₃]⁺", "spin": "singlet", "shape": "trigonal bipyramidal", "donors": {"ring N of C₃H₄N₂": 1, "H₂O": 3, "OH": 1}, "the_ligands'_movable_protons_are_on": {"ring N": 1}, "free_energy_kJ_per_mol": 10}]}, "its_clusters_with_outer_waters": [{"hydrogen_bonds_given_to_the_outer_waters": 9, "hydrogen_bonds_taken_from_them": 6, "ωB97M-V_charge_on_them_e": 0.08, "B3LYP-D4_bonds_to_the_centre_Å": {"ring N of C₃H₄N₂": [2.256], "OH": [2.192], "H₂O": [2.428, 2.445, 2.451, 2.475]}, "ωB97M-V_chemical_potential_less_that_with_no_outer_waters_kJ_per_mol": -27.2}], "the_first_cluster's_B3LYP-D4_atoms_Å": "Cd 0.000 0.000 0.000; C 3.943 1.518 1.375; C 2.644 1.125 1.578; N 2.105 0.720 0.374; C 3.053 0.865 -0.542; N 4.178 1.344 0.029; H 4.704 1.897 2.052; H 2.068 1.108 2.499; H 2.963 0.639 -1.601; O -1.930 -0.968 -0.376; O 1.023 -1.560 -1.626; O 0.249 -1.280 2.075; O -0.836 1.794 1.407; O -0.045 1.688 -1.769; H 1.084 -1.816 2.109; H 0.273 -2.097 -1.976; H -0.667 1.533 2.345; H -1.810 -1.541 -1.155; H 0.135 2.529 -1.288; H 1.258 -0.968 -2.385; H 5.050 1.541 -0.459; H -0.919 1.780 -2.220; H -1.808 1.980 1.333; H -0.516 -1.907 2.049; O 3.261 -2.653 -0.525; H 3.969 -2.019 -0.717; H 2.457 -2.277 -0.963; O -2.046 -2.663 1.616; H -2.774 -2.420 2.207; H -2.095 -2.014 0.840; O -2.423 1.570 -3.105; H -3.046 1.270 -2.388; H -2.834 2.343 -3.519; O -1.279 -2.541 -2.740; H -1.501 -3.402 -3.123; H -1.328 -1.882 -3.480; O -2.078 -0.799 -7.148; H -3.036 -0.925 -7.235; H -1.885 -0.022 -7.697; O 2.626 -2.566 2.119; H 2.897 -2.628 1.166; H 2.611 -3.480 2.440; O -3.790 0.650 -0.993; H -3.067 -0.046 -0.735; H -4.617 0.161 -1.114; O 0.491 3.738 0.013; H 0.067 3.114 0.652; H 1.438 3.686 0.211; O -3.466 2.364 1.068; H -4.019 2.094 1.817; H -3.700 1.739 0.332; O 1.319 0.234 -3.674; H 0.494 -0.050 -4.131; H 0.988 0.912 -3.043; O -1.242 -0.497 -4.524; H -1.741 0.245 -4.109; H -1.569 -0.572 -5.451; O -0.154 0.740 3.840; H -0.883 0.524 4.439; H 0.015 -0.087 3.322"}], "run_times": ["a search by a learned potential (OrbMol-v2, with a cheap continuum), with single points by B3LYP-D4 in C-PCM water in PySCF, 4 runs (3 to 27 atoms): 18 to 386 s each on 8 vCPUs (AMD EPYC).", "relaxation of the likeliest forms by B3LYP-D4 in C-PCM water, in PySCF, 7 runs (16 to 27 atoms): 116 to 939 s each on 8 vCPUs (AMD EPYC, Intel Xeon).", "a search by a learned potential (OrbMol-v2, with a cheap continuum), with single points and forces by B3LYP-D4 in C-PCM water in PySCF, 3 runs (24 to 27 atoms): 228 to 840 s each on 8 vCPUs (AMD EPYC, Intel Xeon).", "relaxation of the likeliest forms by B3LYP-D4 in C-PCM water, in PySCF, 2 runs (3 to 8 atoms): 17 to 31 s each on 4 vCPUs (AMD EPYC).", "vibrations by B3LYP-D4 in C-PCM water, in PySCF, 2 runs (3 to 8 atoms): 5 to 59 s each on 4 vCPUs (AMD EPYC).", "def2-TZVPD single points in PySCF, in four functionals in SMD water, and in ωB97M-V also in C-PCM and a vacuum, 14 runs (3 to 24 atoms): 11 to 880 s each on 4 vCPUs (AMD EPYC, Intel Xeon).", "vibrations by B3LYP-D4 in C-PCM water, in PySCF, 7 runs (16 to 24 atoms): 158 to 575 s each on 16 vCPUs (AMD EPYC, Intel Xeon).", "a search of outer waters by a learned potential (OrbMol-v2, with a cheap continuum), 10 runs (44 to 63 atoms): 441 to 1,652 s each on 32 vCPUs (AMD EPYC, Intel Xeon).", "relaxation with outer waters by B3LYP-D4 in C-PCM water, in PySCF, 9 runs (44 to 60 atoms): 346 to 1,169 s each on 16 vCPUs (AMD EPYC, Intel Xeon).", "def2-TZVPD single points in PySCF, in three functionals in SMD water, 5 runs (57 to 63 atoms): 694 to 1,396 s each on 32 vCPUs (AMD EPYC, Intel Xeon).", "def2-TZVPD single points in PySCF, in three functionals in SMD water, 5 runs (44 to 55 atoms): 520 to 1,082 s each on 16 vCPUs (AMD EPYC).", "vibrations with outer waters by B3LYP-D4 in C-PCM water, in PySCF, 10 runs (44 to 60 atoms): 1,259 to 2,785 s each on 32 vCPUs (AMD EPYC, Intel Xeon).", "a search for forms with more bound waters by a learned potential (OrbMol-v2, with a cheap continuum), with single points by B3LYP-D4 in C-PCM water in PySCF (27 atoms): 108 s on 8 vCPUs (Intel Xeon).", "relaxation with outer waters by B3LYP-D4 in C-PCM water, in PySCF (63 atoms): 1,363 s on 32 vCPUs (AMD EPYC)."]}